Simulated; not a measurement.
{"formula": "Cd3ZnSe4", "space_group": "P-43m", "property": "surface energy and band edges", "of": {"face": "(3 1 0)", "terminations": ["Cd (out of Cd2Se2), with Se at 1.04 Å, Cd2Se (out of Cd2Se2) at 1.91 Å, Se at 2.74 Å, Zn (out of CdZn) at 2.84 Å and Se at 2.93 Å beneath it as cut", "Cd (out of CdZn), with Se (out of Cd2Se2) at 0.99 Å, CdZn at 1.89 Å, Se at 1.99 Å, CdSe2 (out of Cd2Se2) at 2.84 Å and Se at 3.69 Å beneath it as cut"]}, "method": {"name": "r²SCAN+rVV10 on a slab", "program": "dft"}, "notes": ["The cut isn't flat, but goes round some atoms.", "The cut breaks 9.7 Cd–Se (2.64 Å) and 0.9 Zn–Se (2.46 Å) bonds per nm², for the two new faces together.", "The slab's two sides differ, so its energy and stress are their means, and any pair of numbers is in the order of the terminations.", "The slab is bare and stoichiometric. A learned potential (PET-OMat) chose its cut and starting positions, from which r²SCAN+rVV10 relaxed it, with its middle held.", "The remaining notes are on the crystal's structure and ground state.", "The gap in r²SCAN+rVV10 is typically 20 to 30% too narrow, by our tests."], "caution": "Some of these results are doubtful; see the notes after them.", "values": {"mean_surface_energy_J_per_m2": null, "ionisation_energy_eV": null, "electron_affinity_eV": null}, "structure": {"cell": {"a": 5.984}, "sites": [["Cd", "3c", 0, 0.5, 0.5], ["Zn", "1a", 0, 0, 0], ["Se", "4e", 0.2376, 0.2376, 0.2376]], "relaxed_in": "r²SCAN+rVV10", "starting_structure": "a calculated one from the Materials Project", "slab": {"atoms": 48, "thickness_A": 11.4, "surface_cell": {"a": 5.98, "b": 18.92, "gamma": 90.0}}}, "ground_state": {"method": "r²SCAN+rVV10", "program": "dft", "energy_above_hull_meV_per_atom": 9, "magnetic_order": "none"}, "notes_on_the_results": {"notes": ["More than 3.5 Å below the face, neighbouring atoms move 0.6 Å against each other as the slab relaxes, so it may no longer be a piece of this crystal. So its figures are unreliable, and none is given as a value."], "on_the_method": {"known_error": "None applies, since it gives no value."}}, "run_times": {"this_property": ["The learned potential PET-OMat, first guess at the structure, which DFT may not use (8 atoms): 11 s on 4 vCPUs (Intel Xeon).", "The learned potential PET-OMat, screening and relaxations of candidate slabs, 3 runs (at most 128 atoms): from 34 s (1 face) to 3.4 min (9 faces) on 16 vCPUs, summing to 5.3 min.", "r²SCAN+rVV10 single point, 4 runs (cell with vacuum): from 23 s (32 atoms, 16 k-points) to 2.3 min (72 atoms, 8 k-points) on 16 vCPUs (AMD EPYC), summing to 4.5 min.", "r²SCAN+rVV10 single point, 8 runs: from 6 s (8 atoms, 72 k-points) to 77 s (40 atoms, 12 k-points, cell with vacuum) on 4 vCPUs, summing to 5.0 min.", "r²SCAN+rVV10 relaxation in a fixed cell, 3 runs (cell with vacuum): from 46 s (24 atoms, 6 k-points, 4 steps) to 76 s (40 atoms, 6 k-points, 4 steps) on 4 vCPUs, summing to 3.2 min.", "r²SCAN+rVV10 relaxation in a fixed cell, 2 runs (cell with vacuum): 14 s (32 atoms, 9 k-points, 2 steps) and 43 s (48 atoms, 3 k-points, 5 steps) on 16 vCPUs (AMD EPYC).", "r²SCAN+rVV10 single point with band energies, 2 runs (cell with vacuum): 40 s (32 atoms, 16 k-points, bands at 20 k-points) and 96 s (40 atoms, 12 k-points, bands at 22 k-points) on 16 vCPUs (AMD EPYC).", "r²SCAN+rVV10 single point with band energies, 2 runs (8 atoms, bands at 1 k-point): 6 s (32 k-points) and 7 s (5×5×5 k-mesh) on 4 vCPUs (AMD EPYC).", "HSE06 single point (8 atoms, 5×5×5 k-mesh): 16 s on 16 vCPUs (AMD EPYC).", "HSE06 single point, 2 runs (24 atoms, cell with vacuum): 5.8 min (9 k-points) and 9.3 min (6 k-points) on 16 vCPUs (AMD EPYC).", "Together these used 8.1 vCPU-hours.", "These runs were for 3 cuts of its faces together."]}}